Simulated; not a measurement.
{"formula": "ZnRh2Se4", "space_group": "Fd-3m", "property": "point defect", "of": {"defect": "Mn on Rh's site"}, "method": {"name": "r²SCAN supercell at one k-point, searched from several starting structures in PBEsol, corrected for its size, and set against HSE06's band edges", "program": "VASP 6.6.1, with our DFT code for the band edges and the permittivity, and pydefect 0.10.1 for the correction", "known_error": "Twenty-nine levels of Ti to Cu, nearly all in tetrahedral semiconductors, were 0.2 eV from measured ones on average, but both in gaps of over 3.5 eV were 0.8 too high; formation energies were 0.5 eV off for Schottky and Frenkel pairs, nearly all in halides, and a like calculation of neutral oxygen vacancies was 0.8 eV off."}, "notes": ["Only the nearest neighbours are listed, so longer bonds may be left out."], "caution": "Some of these results are doubtful; see the notes after them.", "structure": {"origin_choice": 2, "cell": {"a": 10.454}, "sites": [["Zn", "8a", 0.125, 0.125, 0.125], ["Rh", "16d", 0.5, 0.5, 0.5], ["Se", "32e", 0.2623, 0.2623, 0.2623]], "relaxed_in": "r²SCAN", "starting_structure": "a calculated one, made by putting other elements into a structure from the Materials Project or the Crystallography Open Database and relaxing it with the learned potential PET-OMat"}, "values": {"host_band_gap_eV": 1.33, "stable_charges": [1, 0, -1], "transition_levels": [{"charges": "+1/0", "above_valence_band_eV": 0.58, "below_conduction_band_eV": 0.75}, {"charges": "0/-1", "above_valence_band_eV": 0.9, "below_conduction_band_eV": 0.43}], "formation_energy_with_fermi_level_at_valence_band_top_eV": {"+1": -0.06, "0": 0.53, "-1": 1.43}, "formation_energy_with_fermi_level_in_mid_gap_eV": 0.53, "growth_for_these_energies": {"favours_the_defect": "most", "chemical_potentials_from_elements_at_0_K_eV": {"Mn": -1.34, "Rh": -0.47}, "in_equilibrium_with": ["solid Rh₂Se₃ from the Materials Project", "solid MnSe from the Materials Project", "solid RhSe₂ from the Materials Project"]}, "unpaired_electrons": {"+1": 3, "0": 4, "-1": 5}, "capture_of_a_carrier": {"charge_before": 1, "captures": "electron", "zero_phonon_line_eV": 0.75, "relaxation_energy_eV": 0.11, "mean_phonon_energy_meV": 22, "huang_rhys_factor": null, "classical_barrier_to_nonradiative_capture_eV": null, "emission_peak_if_radiative_eV": 0.65, "emission_width_at_300_K_eV": 0.18}}, "ground_state": {"method": "r²SCAN", "program": "our DFT code", "energy_above_hull_meV_per_atom": 5, "magnetic_order": "none"}, "notes_on_the_results": {"notes": ["Charges from +4 to −2 were calculated, in a supercell of 56 atoms whose images lie 10.5 Å apart. There, at one mean-value k-point, away from Γ, VASP relaxed 37 defect structures with PBEsol, and then, with r²SCAN, the best at each charge that the defect held. A relaxation stops, often at its first step in the second functional, once it is predicted to gain under 4 meV more in the first or 8 meV in the second, and that gain is counted. One that runs out of steps may have up to 50 meV left. The size correction (after Kumagai and Oba) uses a static permittivity of 15.4.", "Aligned by the mean electrostatic potential, HSE06's valence-band top lies 0.40 eV below r²SCAN's, and its conduction-band bottom 0.28 eV above r²SCAN's, whose gap is 0.65 eV with the supercell's settings. Unless it is said below, a deep level stays put while those edges move, so its depth changes by that edge's shift.", "At a charge of +1, with three unpaired electrons and 87% of the atoms' spin on one Mn, it has 6 Se at 2.51 Å, where Rh had 6 Se at 2.49 Å. At a charge of 0, with four unpaired electrons and 91% of the atoms' spin on one Mn, it has 6 Se at 2.51 to 2.57 Å, where Rh had 6 Se at 2.49 Å. At a charge of −1, with five unpaired electrons and 92% of the atoms' spin on one Mn, it has 6 Se at 2.58 to 2.61 Å, where Rh had 6 Se at 2.49 Å.", "These energies put the crystal 5 meV per atom above its competing phases of other formulas, which is within the functional's error, so it is taken as level with them, which narrows the chemical potentials' range or fixes them.", "At a charge of +1 the defect can capture an electron from the conduction-band bottom, which frees 0.75 eV. The atoms then move, by 1.5 amu^½ Å in mass-weighted distance, and give 0.11 eV to phonons, so the emission peaks at 0.65 eV. By the forces that set off that motion, the phonons' mean energy is 22 meV. That makes the band 0.11 eV wide at half its height in the cold, and 0.18 eV at 300 K. The classical barrier to capture and the Huang–Rhys factor are too sensitive to the small forces that were left on the initial structure to be given. Any error in HSE06's gap passes into these energies. Stiff modes rule the phonons' mean energy, so a Huang–Rhys factor made from it would be a lower bound. This isn't the light of a transition within Mn's own d or f shells, which wasn't calculated. In our tests in GaN, this method's emission peaks were 0.15 to 0.9 eV too low.", "At a charge of +1 at least one starting structure didn't settle, or rearranged the whole cell, and is left out. Where Mn has a partly filled d or f shell, its levels are less sure, since r²SCAN misplaces such a shell.", "With the Fermi level at the valence-band top, the formation energy is 2.60 eV at a charge of +4, 1.69 eV at +2 and 4.94 eV at −2. By these runs those charges are never stable, and in a larger cell the defect may not keep them.", "Elemental Mn is taken as antiferromagnetic, body-centred cubic δ-Mn. That came out below α-Mn, the real form at room temperature, in the collinear magnetic orders that we calculated. With the Fermi level less than 0.06 eV above the valence-band top its energy is below zero, so it would form until it had pushed the Fermi level back.", "The remaining notes are on the crystal's structure and ground state.", "At its size, the gap in r²SCAN is typically 20 to 40% too narrow, by our tests, and can be under half the real one."]}, "run_times": {"this_property": ["Our DFT code, r²SCAN single point (14 atoms, 3×3×3 k-mesh): 6 s on 4 vCPUs (AMD EPYC).", "Our DFT code, HSE06 single point with band energies (14 atoms, 4×4×4 k-mesh, bands at 3 k-points): 89 s on 16 vCPUs (AMD EPYC).", "Our DFT code, r²SCAN single point with band energies (14 atoms, 4×4×4 k-mesh, bands at 4 k-points): 9 s on 4 vCPUs (Intel Xeon).", "Our DFT code, r²SCAN DFPT Γ-point phonons, permittivity and Born charges with their ground state (14 atoms, 5×5×5 k-mesh, further k-points of its own for the field's response): 72 s on 16 vCPUs (AMD EPYC).", "pydefect, finite-size charge corrections, 40 runs: 2 to 3 s each on 4 vCPUs (AMD EPYC), summing to 91 s.", "Its runs, timed or not, include those on the perfect crystal, and any on an element, but not those behind its hull of competing phases."]}}